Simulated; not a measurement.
{"formula": "TiCu2", "space_group": "Cmcm", "property": "a calculation that gave no result", "of": {"calculation": "magnetocrystalline anisotropy", "settings": {"functional": "r2SCAN", "self-consistent": false}}, "method": {"name": "magnetocrystalline anisotropy, for the crystal as relaxed in r²SCAN", "program": "dft"}, "notes": ["The remaining notes are on the crystal's structure and ground state.", "r²SCAN can give a metal moments that are too large, or that the real one lacks, and can choose the wrong order."], "structure": {"cell": {"a": 7.946, "b": 4.527, "c": 4.371}, "sites": [["Ti", "4c", 0, 0.2054, 0.25], ["Cu", "8g", 0.1729, 0.6875, 0.25]], "relaxed_in": "r²SCAN", "starting_structure": "a calculated one from the Materials Project"}, "ground_state": {"method": "r²SCAN", "program": "dft", "energy_above_hull_meV_per_atom": 0, "magnetic_order": "antiferromagnetic"}, "notes_on_the_results": {"notes": ["The anisotropy is not settled, since the spins' response to spin–orbit coupling could not be solved."]}, "run_times": {"this_calculation": ["r²SCAN single point with force-theorem magnetic anisotropy, stopped by an error (12 atoms, 256 k-points, spin-polarised): 45 s on 16 vCPUs (Intel Xeon)."]}}